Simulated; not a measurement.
{"formula": "YSb3S6", "space_group": "P2_1/m", "property": "spin–orbit splittings at the band edges", "method": {"name": "r²SCAN with spin–orbit coupling", "program": "dft", "known_error": "In our tests on 11 semiconductors with no atom heavier than tellurium, r²SCAN's split-off energies were typically 5% under the measured ones (in Carrier and Wei, arXiv:cond-mat/0403409), while its gaps are usually too narrow, and its spin splittings have had only one test against measurement (Sakano et al., arXiv:1205.3005)."}, "notes": ["The bands, and so the gap, were made self-consistent with spin–orbit coupling, with no atom moved.", "The crystal has an inversion, which with time reversal keeps every level twofold, so no band's spins are split.", "Coordinates of k are in the reciprocal axes of the conventional cell.", "The remaining notes are on the crystal's structure and ground state.", "Without spin–orbit coupling, a narrow gap in r²SCAN+rVV10 of a compound of Sb, Te, Hg or Tl can be too wide as well as too narrow."], "structure": {"cell": {"a": 11.206, "b": 3.812, "c": 11.558, "beta": 98.69}, "sites": [["Y", "2e", 0.1843, 0.25, 0.0234], ["Sb", "2e", 0.3364, 0.25, 0.4092], ["Sb", "2e", 0.5785, 0.25, 0.1653], ["Sb", "2e", 0.9799, 0.25, 0.7054], ["S", "2e", 0.1178, 0.25, 0.4405], ["S", "2e", 0.2724, 0.25, 0.7925], ["S", "2e", 0.6259, 0.25, 0.4471], ["S", "2e", 0.6236, 0.25, 0.9643], ["S", "2e", 0.793, 0.25, 0.7915], ["S", "2e", 0.9573, 0.25, 0.1101]], "relaxed_in": "r²SCAN+rVV10", "starting_structure": "a calculated one from the Alexandria database"}, "values": {"r²SCAN_gap_without_the_coupling_eV": 1.1, "r²SCAN_gap_with_the_coupling_eV": 1.08, "valence_top_at": "near k = (0.17, 0, 0.21)", "conduction_bottom_at": "near k = (0.23, 0, 0.11)", "valence_spin_splitting_meV": 0, "valence_spin_splitting_coefficient_α_eV_Å": 0, "conduction_spin_splitting_meV": 0, "conduction_spin_splitting_coefficient_α_eV_Å": 0}, "ground_state": {"method": "r²SCAN+rVV10", "program": "dft", "energy_above_hull_meV_per_atom": 4, "magnetic_order": "none"}, "notes_on_the_results": {"notes": ["Without the coupling, neither edge is a threefold level that lies clear of the other bands, so no split-off energy is given."]}, "run_times": {"this_property": ["r²SCAN single point (20 atoms, 20 k-points): 13 s on 4 vCPUs (AMD EPYC).", "r²SCAN single point (20 atoms, 90 k-points): 14 s on 16 vCPUs (AMD EPYC).", "r²SCAN single point with band energies, 3 runs (20 atoms, 20 k-points): from 9 s (bands at 33 k-points) to 18 s (bands at 71 k-points) on 16 vCPUs (AMD EPYC), summing to 39 s.", "r²SCAN single point with band energies, 2 runs (20 atoms, 20 k-points): 15 s (bands at 11 k-points) and 16 s (bands at 7 k-points) on 4 vCPUs (AMD EPYC).", "r²SCAN+SOC single point with band energies (20 atoms, 20 k-points, with a search for the band edges over many further k-points): 25 s on 16 vCPUs (AMD EPYC).", "Together these used 24 vCPU-minutes."]}}